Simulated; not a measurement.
{"formula": "Fe2O(CO3)2", "space_group": "P2_1/c", "property": "electric field gradients and quadrupole couplings", "method": {"name": "r²SCAN+U (U = 2.5 eV on Fe)", "program": "dft", "known_error": "In our tests on 74 crystals, none a known magnet or with a U, 83 quadrupole couplings lay typically 10% from the measured ones, but small ones can be far off, and in four salts with nearly degenerate d orbitals Fe's Mössbauer splittings were mostly 1.6 to 3 times too large."}, "notes": ["The gradients are for atoms at rest. Vzz is the tensor's principal value of largest size. A coupling is the size of eQVzz/h, for the isotope's tabulated quadrupole moment Q (Stone, IAEA, INDC(NDS)-0833, 2021). A site's number counts its element's sites in the structure's order.", "The gradients are those of the magnetic state, whose order, uneven filling of the orbitals or slight distortion can give a site a gradient or an asymmetry that the structure's symmetry forbids. Where it makes a site's atoms differ, the largest is given. An NQR line leaves out the hyperfine field of that order, which would split it.", "The remaining notes are on the crystal's structure and ground state.", "In our tests on oxides, the gap in r²SCAN with a U missed measured ones by 0.5 eV on average, and was about as often too wide as too narrow.", "r²SCAN+U can choose the wrong magnetic order, or give one to a crystal that really has none."], "caution": "Some of these results are doubtful; see the notes after them.", "structure": {"cell": {"a": 8.509, "b": 8.162, "c": 11.503, "beta": 101.76}, "sites": [["Fe", "4e", 0.1601, 0.1163, 0.1121], ["Fe", "4e", 0.303, 0.562, 0.8755], ["C", "4e", 0.1777, 0.6439, 0.4372], ["C", "4e", 0.3523, 0.1116, 0.59], ["O", "4e", 0.0457, 0.7247, 0.4089], ["O", "4e", 0.1848, 0.5229, 0.7328], ["O", "4e", 0.2502, 0.0887, 0.4923], ["O", "4e", 0.1777, 0.0063, -0.0301], ["O", "4e", 0.3297, 0.2273, 0.6594], ["O", "4e", 0.3093, 0.7144, 0.4304], ["O", "4e", 0.4747, 0.4824, 0.1187]], "relaxed_in": "r²SCAN+U (U = 2.5 eV on Fe)", "starting_structure": "a calculated one from the Materials Project"}, "values": {"sites": {"Fe1": {"Vzz_1e21_V_per_m2": -5.03, "asymmetry": 0.35}, "Fe2": {"Vzz_1e21_V_per_m2": -8.52, "asymmetry": 0.37}, "C1": {"Vzz_1e21_V_per_m2": 2.8, "asymmetry": 0.12}, "C2": {"Vzz_1e21_V_per_m2": 2.85, "asymmetry": 0.09}, "O1": {"Vzz_1e21_V_per_m2": 11.9, "asymmetry": 0.49, "Vzz_axis": "towards a neighbouring C", "isotope": "17O", "quadrupole_coupling_size_MHz": 7.36, "highest_NQR_line_MHz": 2.12}, "O2": {"Vzz_1e21_V_per_m2": 3.7, "asymmetry": 0.16, "Vzz_axis": "at 18° to its shortest bond (to Fe)", "isotope": "17O", "quadrupole_coupling_size_MHz": 2.29, "highest_NQR_line_MHz": 0.685}, "O3": {"Vzz_1e21_V_per_m2": 11.7, "asymmetry": 0.52, "Vzz_axis": "towards a neighbouring C", "isotope": "17O", "quadrupole_coupling_size_MHz": 7.27, "highest_NQR_line_MHz": 2.08}, "O4": {"Vzz_1e21_V_per_m2": 13.1, "asymmetry": 0.86, "Vzz_axis": "towards a neighbouring C", "isotope": "17O", "quadrupole_coupling_size_MHz": 8.12, "highest_NQR_line_MHz": 2.2}, "O5": {"Vzz_1e21_V_per_m2": 11.6, "asymmetry": 0.62, "Vzz_axis": "towards a neighbouring C", "isotope": "17O", "quadrupole_coupling_size_MHz": 7.18, "highest_NQR_line_MHz": 2.02}, "O6": {"Vzz_1e21_V_per_m2": 11.6, "asymmetry": 0.57, "Vzz_axis": "towards a neighbouring C", "isotope": "17O", "quadrupole_coupling_size_MHz": 7.15, "highest_NQR_line_MHz": 2.03}, "O7": {"Vzz_1e21_V_per_m2": 12.8, "asymmetry": 0.92, "Vzz_axis": "towards a neighbouring C", "isotope": "17O", "quadrupole_coupling_size_MHz": 7.95, "highest_NQR_line_MHz": 2.13}}}, "ground_state": {"method": "r²SCAN+U", "program": "dft", "energy_above_hull_meV_per_atom": 90, "magnetic_order": "ferrimagnetic"}, "notes_on_the_results": {"notes": ["By Löwdin's projections, O1's p orbital along the axis of Vzz holds 1.45 electrons, and the two across it 1.73 each on average; O4's p orbital along the axis of Vzz holds 1.45 electrons, and the two across it 1.75 each on average; O7's p orbital along the axis of Vzz holds 1.45 electrons, and the two across it 1.74 each on average. These counts move charge from anions to cations, so they compare only between sites with like neighbours, and to about 0.03 electron. In our tests such counts followed large changes of a gradient, but not always those of about 10%.", "Where the asymmetry is near 1, Vzz's sign and axis say little.", "The remaining notes are on the crystal's structure and ground state.", "The crystal's relaxation moved far from the starting structure.", "Its opposed Fe moments are equal, as in an antiferromagnet, and it counts as ferrimagnetic only because no symmetry relates their sites."]}, "run_times": {"this_property": ["r²SCAN+U single point with electric field gradients (44 atoms, 64 k-points, spin-polarised): 2.0 min on 16 vCPUs (Intel Xeon).", "r²SCAN+U single point (44 atoms, 64 k-points, spin-polarised): 3.6 min on 16 vCPUs (Intel Xeon).", "Together these used 89 vCPU-minutes."]}}